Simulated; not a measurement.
{"formula": "Mn2NiGa", "space_group": "F-43m", "property": "plasma frequency and Fermi velocity", "method": {"name": "r²SCAN", "program": "The DFT code and BoltzTraP2 26.3.1", "known_error": "In our tests on 28 metals, its plasma frequencies missed the measured ones by 13% in the median and were mostly too high, most of all in the magnets Fe and FeSn, at 1.7 and 2.6 times the measured."}, "notes": ["BoltzTraP2 interpolated the bands from 145 irreducible k-points. The sums over the Fermi surface are at 300 K, without spin–orbit coupling. The plasma frequency is Drude's, unscreened. All electrons are taken to have one mean free path λ, which isn't calculated. Correlations that make electrons heavier are left out.", "These are the figures of the magnetic order that is given, and can change much with that order.", "The remaining notes are on the crystal's structure and ground state.", "r²SCAN can give a metal moments that are too large, or that the real one lacks, and can choose the wrong order.", "r²SCAN's large moments on Mn made several metals' volumes over 5% too large in our tests."], "caution": "The crystal's structure or ground state is in some doubt; see the notes after the results.", "values": {"plasma_frequency_eV": 4.29, "rms_fermi_velocity_1e5_m_per_s": 4.31, "resistivity_times_mean_free_path_1e-16_ohm_m2": 12.0, "spin_polarisation_of_current_percent": -25}, "structure": {"cell": {"a": 5.916}, "sites": [["Mn", "4a", 0, 0, 0], ["Mn", "4c", 0.25, 0.25, 0.25], ["Ni", "4b", 0.5, 0.5, 0.5], ["Ga", "4d", 0.75, 0.75, 0.75]], "relaxed_in": "r²SCAN", "starting_structure": "a calculated one from the Alexandria database"}, "ground_state": {"method": "r²SCAN", "program": "dft", "energy_above_hull_meV_per_atom": 33, "magnetic_order": "ferrimagnetic"}, "notes_on_the_results": {"notes": ["The mean plasma frequency is 2.63 eV for the majority spin and 3.39 eV for the minority spin, which add in squares. In these sums the two spins have 0.25 and 0.25 states per eV and atom, with root-mean-square velocities of 3.74 and 4.81 × 10⁵ m/s. With one relaxation time, the current's spin polarisation is 25%, in favour of the minority spin.", "The remaining notes are on the crystal's structure and ground state.", "Another structure of this formula, one from the Materials Project in space group I-4m2, lies 7 meV per atom below the crystal."]}, "run_times": {"this_property": ["r²SCAN single point with band energies, 3 runs (4 atoms, 16×16×16 k-mesh, spin-polarised): from 21 s (bands at 320 k-points) to 31 s (bands at 145 k-points) on 4 vCPUs, summing to 81 s.", "BoltzTraP2, band interpolation and Boltzmann transport, 2 runs (4 atoms, 8 bands): 8 s (56 irreducible k-points) and 9 s (145 irreducible k-points) on 4 vCPUs (Intel Xeon).", "Together these used 6.5 vCPU-minutes."]}}